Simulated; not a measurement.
{"formula": "As2Se3", "space_group": "C2/m", "property": "a dopant's or impurity's charge states, levels and formation energy", "of": {"defect": "Si on As's site", "site": ["As", "4i", 0.2954, 0, 0.8623]}, "series": ["Guests on As's site in As2Se3 (C2/m)", "Si on As's site in different crystals"], "results": {"r²SCAN+rVV10": {"method": {"name": "r²SCAN+rVV10 supercell at one k-point, searched from several starting structures in PBEsol, corrected for its size, and set against HSE06's band edges, with the energies of the states that are stable or nearly so from a larger supercell of 100 atoms at four k-points", "program": "VASP 6.6.1 for the supercells and the alignment of the band edges, and our DFT code for the host's permittivities, gap in HSE06 and competing phases, with our own scripts for the search, the relaxations and the size correction", "known_error": "As it's run here, 23 levels of single acceptors were 0.20 eV from measured ones on average, or 48% of their mean depth, and mostly too deep. It gave no value for 1 more, which may be the harder ones. For impurities of all sorts it missed our pass mark in Ge, since it lacked over a fifth of the levels and it often mistook the change from one guest to another: 29 levels were 24% of the gap off on average, and mostly too high. The tests of the method as it's run here weren't blind: the calculation, and our rules for which values count, were refined after results on those cases had been seen, though nothing was fitted to them. With earlier builds and no larger supercell, a blind test missed our pass mark on 15 acceptors, whose depths were 0.20 eV from measured ones on average (75% of the mean depth), and mostly too large. Formation energies were checked only for 8 interstitial 3d metals in Si, and were 0.43 eV (16%) from measured ones on average, and mostly too low.", "formation_energies": "They are VASP's, all lowered by 0.02 eV, which is our DFT code's difference from it on single points at a charge of +1, each with its own elements. That is because VASP's PAW files here are lighter."}, "values": {"host_band_gap_in_HSE06_eV": 1.06, "stable_charges": [1, 0], "transition_levels": [{"charges": "+1/0", "rests_on": "a hydrogen-like model with r²SCAN's band mass", "above_valence_band_eV": 1.06, "below_conduction_band_eV": 0.0, "kind": "shallow donor"}], "formation_energy_with_fermi_level_at_valence_band_top_eV": {"+1": 0.14, "0": 1.2}, "formation_energy_with_fermi_level_in_mid_gap_eV": 0.67, "growth_for_these_energies": {"favours_the_defect": "most", "chemical_potentials_from_elements_at_0_K_eV": {"Si": -1.1, "As": 0.0}, "in_equilibrium_with": ["elemental As", "solid SiSe₂ (structure by analogy)"]}}, "bader_charges": {"method": "Bader's partition of r²SCAN+rVV10's density in our DFT code, on VASP's structures and spins, in units of e. They are usually much smaller than formal charges.", "by_the_cell's_charge": {"+1": {"guest": 1.78, "atom_that_it_replaces": 0.66, "nearest_neighbours": [{"element": "Se", "count": 6, "mean_charge": -0.53, "in_the_perfect_crystal": -0.4}]}}}, "second_code": {"method": "Our DFT code repeated the stable states in r²SCAN+rVV10 as single points on VASP's structures and spins, with its own PAW files and its own energies of the elements. It then searched each for a lower electronic state, with the spin free and the atoms held. The structures, the band edges, any change in a larger supercell and any hydrogen-like estimate are taken from the first calculation, so those aren't checked.", "formation_energy_from_the_elements_in_mid_gap": {"VASP_eV": -0.4, "dft_eV": -0.43, "difference_as_percent": -5.7}, "search_by_charge": {"+1": "It found no state more than 0.05 eV lower."}}}, "HSE06": {"method": {"name": "HSE06 supercell at one k-point, with the atoms relaxed from where r²SCAN+rVV10 left them after a search in PBEsol, and corrected for its size, with r²SCAN+rVV10's changes of energy in a larger supercell of 100 atoms at four k-points", "program": "Our DFT code, after the semilocal runs in VASP 6.6.1, with our own scripts for the search, the relaxations and the size correction", "known_error": "As it's run here, 22 levels of single acceptors were 0.12 eV from measured ones on average, or 29% of their mean depth. It gave no value for 2 more, which may be the harder ones. For impurities of all sorts it missed our pass mark in Ge, since it lacked over a fifth of the levels and it often mistook the change from one guest to another: 30 levels were 24% of the gap off on average, and mostly too high. The tests of the method as it's run here weren't blind: the calculation, and our rules for which values count, were refined after results on those cases had been seen, though nothing was fitted to them."}, "values": {"host_band_gap_eV": 1.02, "stable_charges": [1, 0], "transition_levels": [{"charges": "+1/0", "above_valence_band_eV": 1.01, "below_conduction_band_eV": 0.01, "doubt": "One of its states may have a widely spread carrier, so it is less sure"}]}}, "DD-RSH-CAM": {"method": {"name": "DD-RSH-CAM supercell at one k-point, with the atoms relaxed from where r²SCAN+rVV10 left them after a search in PBEsol, and corrected for its size, with r²SCAN+rVV10's changes of energy in a larger supercell of 100 atoms at four k-points", "program": "Our DFT code, after the semilocal runs in VASP 6.6.1, with our own scripts for the search, the relaxations and the size correction", "known_error": "As it's run here, 20 levels of single acceptors were 0.53 eV from measured ones on average, or 122% of their mean depth, and mostly too deep. We count that as a miss. It gave no value for 4 more, which may be the harder ones. For impurities of all sorts it missed our pass mark in Ge, since it lacked over a fifth of the levels and it often mistook the change from one guest to another: 30 levels were 23% of the gap off on average, and mostly too high. The tests of the method as it's run here weren't blind: the calculation, and our rules for which values count, were refined after results on those cases had been seen, though nothing was fitted to them."}, "values": {"host_band_gap_eV": 0.94, "stable_charges": [1, 0], "transition_levels": [{"charges": "+1/0", "above_valence_band_eV": 0.91, "below_conduction_band_eV": 0.03, "doubt": "One of its states may have a widely spread carrier, so it is less sure"}]}}}, "agreement": "The functionals r²SCAN+rVV10, HSE06 and DD-RSH-CAM agree that this defect can turn positive (a donor level), and that it is stable at a charge of +1 and 0. A level counts here however deep it is, and needn't dope the crystal. The one level that can be compared is (+1/0): r²SCAN+rVV10, HSE06 and DD-RSH-CAM put it 100%, 99% and 97% of the way up their gaps, and differ by 3% of the gap. In r²SCAN+rVV10 it is taken as shallow, with a hydrogen-like model's depth. These results aren't independent: the hybrids start from r²SCAN+rVV10's structures and spins, or from each other's, and try no other charge, and r²SCAN+rVV10 takes HSE06's band edges.", "formation_energy_from_the_elements_in_mid_gap": {"about": "The guest comes from its element at 0 K, and any atom that it replaces returns to its own, so no compound limits their chemical potentials. The Fermi level is in the middle of HSE06's gap, and each method has its own lowest charge there. The elements have r²SCAN's structures and magnetic orders in each method, but for weak moments and moves worth under 0.05 eV, and any change that r²SCAN found in a larger supercell is added in each. Unless it's noted otherwise, the r²SCAN and rev-vdW-DF2 values are VASP's, shifted by our DFT code's difference from it on single points in r²SCAN. The HSE06 value comes from the same code and supercells as its levels, with no dispersion forces. The rev-vdW-DF2 value comes from single points in VASP on r²SCAN's structures and spins, at each charge within 0.5 eV of the lowest in r²SCAN. HSE06's and rev-vdW-DF2's formation energies haven't been checked against measurements.", "r²SCAN+rVV10": {"program": "VASP, shifted towards our DFT code", "charge": 1, "energy_eV": -0.43}, "HSE06": {"program": "our DFT code", "charge": 1, "energy_eV": -0.61, "by_charge_with_fermi_level_at_valence_band_top_eV": {"+1": -1.12, "0": -0.12}}, "rev-vdW-DF2": {"program": "VASP, shifted towards our DFT code", "charge": 1, "energy_eV": -0.27}, "agreement": {"on_the_sign": "they agree", "spread_eV": 0.34, "spread_as_percent_of_the_mean_size": 78}}, "explaining_quantities": {"about": "These are for the first supercell, and the charges that came out stable, except those whose energy is only an estimate. Each functional relaxes from the last one's structure, and stops once it's predicted to gain under 8 meV more (16 in r²SCAN, after its first step), so distances may be a few hundredths of an Å off its own minimum, or still the last one's. One k-point can split bonds that should be equal, by as much as 6% for a soft centre in a narrow gap, and so a splitting of that size doesn't show a real distortion. A guest's move off its site may be false too. Orbitals are Kohn–Sham ones at the supercell's one k-point, which misses the band edges, and count from that functional's own valence-band top with no correction for the cell's charge, so they aren't transition levels. The nearest atoms needn't all be bonded.", "host_band_edges_on_r²SCAN+rVV10's_structure_with_the_mean_potentials_aligned": {"r²SCAN+rVV10": {"valence_band_top_eV": 0.0, "conduction_band_bottom_eV": 0.74}, "HSE06": {"valence_band_top_eV": -0.15, "conduction_band_bottom_eV": 0.91}}, "host_static_permittivity_in_r²SCAN_principal_values": [13.2, 77.5, 100.7], "r²SCAN+rVV10": {"moments_and_shares": "within VASP's atomic spheres", "nearest_atoms_of_the_replaced_atom_Å": {"Se": [2.53, 2.61, 2.61, 2.76, 2.76, 2.83]}, "by_charge": {"+1": {"nearest_atoms_Å": {"Se": [2.42, 2.47, 2.47, 2.51, 2.52, 2.53]}, "guest_off_its_site_Å": 0.07, "largest_move_of_a_host_atom_Å": 0.27, "the_cell's_moment_μB": 0, "highest_filled_orbital": {"eV": -0.12, "percent_on_the_guest": 0}, "lowest_empty_orbital": {"eV": 0.86, "percent_on_the_guest": 11}}}}, "HSE06": {"moments_and_shares": "Hirshfeld's and Voronoi's, in our DFT code", "nearest_atoms_of_the_replaced_atom_Å": {"Se": [2.51, 2.6, 2.6, 2.76, 2.76, 2.83]}, "by_charge": {"+1": {"nearest_atoms_Å": {"Se": [2.4, 2.45, 2.45, 2.47, 2.51, 2.51]}, "guest_off_its_site_Å": 0.08, "largest_move_of_a_host_atom_Å": 0.3, "the_cell's_moment_μB": 0, "highest_filled_orbital": {"eV": -0.15, "percent_on_the_guest": 0}, "lowest_empty_orbital": {"eV": 1.24, "percent_on_the_guest": 7}}, "0": {"nearest_atoms_Å": {"Se": [2.43, 2.48, 2.48, 2.56, 2.56, 2.57]}, "guest_off_its_site_Å": 0.09, "largest_move_of_a_host_atom_Å": 0.2, "the_cell's_moment_μB": 1, "moment_on_the_guest_μB": 0.13, "highest_filled_orbital": {"eV": 0.75, "percent_on_the_guest": 12}, "lowest_empty_orbital": {"eV": 1.22, "percent_on_the_guest": 9}}}}, "DD-RSH-CAM": {"moments_and_shares": "Hirshfeld's and Voronoi's, in our DFT code", "nearest_atoms_of_the_replaced_atom_Å": {"Se": [2.52, 2.6, 2.6, 2.76, 2.76, 2.82]}, "by_charge": {"+1": {"nearest_atoms_Å": {"Se": [2.4, 2.45, 2.45, 2.47, 2.51, 2.51]}, "guest_off_its_site_Å": 0.08, "largest_move_of_a_host_atom_Å": 0.3, "the_cell's_moment_μB": 0, "highest_filled_orbital": {"eV": -0.14, "percent_on_the_guest": 0}, "lowest_empty_orbital": {"eV": 1.12, "percent_on_the_guest": 8}}, "0": {"nearest_atoms_Å": {"Se": [2.44, 2.48, 2.48, 2.56, 2.57, 2.57]}, "guest_off_its_site_Å": 0.08, "largest_move_of_a_host_atom_Å": 0.2, "the_cell's_moment_μB": 1, "moment_on_the_guest_μB": 0.13, "highest_filled_orbital": {"eV": 0.68, "percent_on_the_guest": 12}, "lowest_empty_orbital": {"eV": 1.09, "percent_on_the_guest": 10}}}}}, "structure": {"host": {"relaxed_in": "r²SCAN+rVV10", "relaxed_by": "our DFT code", "cell": {"a": 13.681, "b": 3.733, "c": 9.505, "beta": 94.74}, "sites": [["As", "4i", 0.1153, 0, 0.4327], ["As", "4i", 0.2954, 0, 0.8623], ["Se", "4i", 0.131, 0, 0.966], ["Se", "4i", 0.2728, 0, 0.3345], ["Se", "4i", 0.4666, 0, 0.7111]], "starting_structure": "a measured one from the Crystallography Open Database"}, "defect_in_r²SCAN+rVV10": {"supercell_vectors_Å": [[-0.808, 0.0, 9.471], [6.841, -9.333, 0.016], [6.841, 9.333, 0.016]], "the_16_nearest_atoms_from_the_guest_by_charge_Å": {"+1": [["Se", -2.22, 0.0, 0.97], ["Se", 0.86, -1.73, 1.54], ["Se", 0.86, 1.73, 1.54], ["Se", 2.21, 0.0, -1.2], ["Se", -0.76, 1.74, -1.67], ["Se", -0.76, -1.74, -1.67], ["As", -1.44, -1.85, 2.63], ["As", -1.44, 1.86, 2.63], ["As", 1.43, -1.89, -2.71], ["As", 1.43, 1.89, -2.71], ["As", 0.01, 3.76, 0.06], ["As", 0.01, -3.76, 0.06], ["Se", -2.31, 3.74, 1.06], ["Se", -2.31, -3.74, 1.06], ["Se", -0.77, 0.0, 4.59], ["Se", 2.44, -3.73, -1.38]]}}}, "notes": {"on all the methods": ["Charges from +1 to −1 were calculated, in a supercell of 50 atoms whose images lie 9.5 Å apart. There, at one mean-value k-point, away from Γ, VASP relaxed 49 defect structures with PBEsol, and then, with r²SCAN+rVV10, the best at each charge that the defect held. A relaxation stops, often at its first step in the second functional, once it is predicted to gain under 4 meV more in the first or 8 meV in the second (16 after its first step), and that gain is counted. One that runs out of steps may have up to 50 meV left. The size correction (after Kumagai and Oba) uses a static permittivity of 13 to 101 by axis. Of the structures in PBEsol, 20 began from random distortions on the reported site, at charges of +1, 0 and −1. Where PBEsol left other forms near the best there, the lowest few were relaxed in r²SCAN+rVV10 too. That stage found no clearly lower state that is counted. Since the first supercell's size can decide between close structures, two more of them, at a charge of +1, were relaxed in r²SCAN+rVV10 in a larger one too. No clearly lower state came of that. Each of two sites of As had its own search through the charges. The numbers here are for the site As2, on which the defect costs least in r²SCAN+rVV10, to within 0.05 eV, at a charge of +1.", "The levels on the other site are only for information, and are from r²SCAN+rVV10's energies in the first supercell, counted from HSE06's valence-band top. On As1 it costs 0.46 eV more in mid-gap, and has (+1/−1) at 0.45 eV.", "Only the nearest neighbours are listed, so longer bonds may be left out.", "An element's sites are numbered in the order in which the structure lists them.", "Every value leaves out spin–orbit coupling, which in r²SCAN+rVV10 hardly changes the host's gap.", "The host was relaxed with its symmetry kept. On a coarser k-mesh that both codes took, VASP's gap with the supercell's PAW files differs from our DFT code's in HSE06 by −0.013 eV (−1.2%), and in DD-RSH-CAM by +0.009 eV (+0.9%).", "DD-RSH-CAM's share of exact exchange comes from the electronic permittivity in r²SCAN, and wasn't made self-consistent. Fitted to the screening in the random-phase approximation on r²SCAN's bands, its inverse range is 1.22 Å⁻¹.", "The search can still miss a lower structure. In 91 settled defects of a random sample, twelve further random starting structures at each charge that they held lowered the least energy at some Fermi level by over 0.1 eV in 11, in r²SCAN's first supercell. The median of those falls was 0.4 eV (17% of the gap), and the largest 1.9 eV. Counting unstable charges too, 27 of 424 states fell by over 0.1 eV. This record's values include no such further random structures.", "To scale any error here, 0.1 eV is 9.4% of this crystal's gap in HSE06. The tests and other runs of ours that the methods' notes cite mostly used earlier builds of the programs."], "on r²SCAN+rVV10": ["Aligned by the mean electrostatic potential, HSE06's valence-band top lies 0.15 eV below r²SCAN+rVV10's, and its conduction-band bottom 0.17 eV above r²SCAN+rVV10's, whose gap is 0.74 eV with the supercell's settings. Unless it is said below, a deep level stays put while those edges move, so its depth changes by that edge's shift.", "With r²SCAN+rVV10, VASP also relaxed the states that are stable or nearly so in a larger supercell, of 100 atoms whose images lie 13.7 Å apart, and corrected them likewise. That changed their energies by +0.11 eV at +1, +0.12 eV at 0 and +0.17 eV at −1. In that cell they and the perfect crystal were last relaxed with four k-points in place of one, which by itself changed their energies by up to 0.01 eV, except that a state with a trapped or a widely spread carrier kept one, and takes that change from a state without it. The results include those changes, while the structures are the first cell's. Any other charge takes the change of the nearest one that was repeated. Counting from the valence-band top, the first cell alone gave (+1/0) at 1.05 eV. A still larger cell might move the formation energy by up to as much again, either way.", "The level (+1/0) is shallow: no deeper state of its electron was found by a search that began in PBEsol, and a hydrogen-like model with a calculated band mass of 0.19 free-electron masses binds it by under 0.01 eV.", "At a charge of +1, it has 6 Se at 2.42 to 2.53 Å, where As had 6 Se at 2.53 to 2.85 Å.", "With the Fermi level at the valence-band top, the formation energy is 2.37 eV at a charge of −1. By these runs that charge is never stable, and in a larger cell the defect may not keep it.", "The chemical potentials rest on energies at 0 K in r²SCAN+rVV10, by our DFT code, of the elements, the host and any competing phases, each relaxed within its symmetry and searched for lower magnetic states in small cells. Those phases were picked from lists of known and predicted crystals by earlier calculations and learned potentials' estimates, so one may have been missed. Unmeasured cells that seem to be only the host with a little of the guest weren't counted.", "By these energies, which may misrank them, this crystal lies at least 14 meV per atom above another form of its formula. Competing phases that are at least four fifths that formula were raised by as much for that part of their atoms, or that difference would count many times over."], "on HSE06": ["Our DFT code then relaxed the perfect cell and three of the defect's structures in HSE06, on the same lattice but without dispersion forces. The perfect cell's atoms moved by up to 0.03 Å, which gained 0.09 eV, and the defect's structures were given the same moves beforehand. The valence-band top and the gap of 1.02 eV are HSE06's by our DFT code for the crystal's own cell, whose atoms were relaxed likewise, but on a k-mesh and with its symmetry kept. That narrowed the gap by 0.04 eV.", "A carrier that is widely spread in r²SCAN isn't shown to be localised in the hybrid. Such an electron's level is less sure.", "At each structure's end our DFT code searched for a lower electronic state, with the net spin free. The atoms were held in that search, so it can miss a state that is lower only once they have moved. For the states that count it found none more than 0.03 eV lower.", "With r²SCAN+rVV10, VASP also relaxed the states that are stable or nearly so in a larger supercell, of 100 atoms whose images lie 13.7 Å apart, and corrected them likewise. That changed their energies by +0.11 eV at +1, +0.12 eV at 0 and +0.17 eV at −1. In that cell they and the perfect crystal were last relaxed with four k-points in place of one, which by itself changed their energies by up to 0.01 eV, except that a state with a trapped or a widely spread carrier kept one, and takes that change from a state without it. HSE06 wasn't run in that cell, and its energies at those charges are given the same changes. Any other charge takes the change of the nearest one that was repeated.", "As the Fermi level rises through the gap, the defect's charge goes from +1 to 0. (+1/0) lies 1.01 eV above the valence-band top and 0.01 eV below the conduction-band bottom. No negative state was found to be stable in the gap (though the crossing (0/−1) lies only 0.04 eV inside the conduction band).", "Counting from the valence-band top, the study from r²SCAN+rVV10's energies, in HSE06's gap of 1.06 eV on r²SCAN's structure, has (+1/0) shallow, under 0.01 eV from the conduction-band bottom by a hydrogen-like model.", "At a charge of 0, with one unpaired electron and 56% of the atoms' spin on four Se, one Si and two As, it has 6 Se at 2.43 to 2.57 Å, where As had 6 Se at 2.51 to 2.85 Å. At a charge of +1, it has 6 Se at 2.40 to 2.51 Å, where As had 6 Se at 2.51 to 2.85 Å.", "The defect's own relaxation in HSE06 gained 0.02 eV at +1, 0.02 eV at 0 and 0.03 eV at −1."], "on DD-RSH-CAM": ["Our DFT code then relaxed the perfect cell and three of the defect's structures in DD-RSH-CAM, on the same lattice but without dispersion forces. The perfect cell's atoms moved by up to 0.02 Å, which gained 0.05 eV, and the defect's structures were given the same moves beforehand. The valence-band top and the gap of 0.94 eV are DD-RSH-CAM's by our DFT code for the crystal's own cell, whose atoms were relaxed likewise, but on a k-mesh and with its symmetry kept. That narrowed the gap by 0.02 eV. DD-RSH-CAM's share of exact exchange falls from 100% at short range to 6% at long range, which is the inverse of the crystal's electronic permittivity, and is half way between at 0.4 Å.", "A carrier that is widely spread in r²SCAN isn't shown to be localised in the hybrid. Such an electron's level is less sure.", "At each structure's end our DFT code searched for a lower electronic state, with the net spin free. The atoms were held in that search, so it can miss a state that is lower only once they have moved. For the states that count it found none more than 0.03 eV lower.", "With r²SCAN+rVV10, VASP also relaxed the states that are stable or nearly so in a larger supercell, of 100 atoms whose images lie 13.7 Å apart, and corrected them likewise. That changed their energies by +0.11 eV at +1, +0.12 eV at 0 and +0.17 eV at −1. In that cell they and the perfect crystal were last relaxed with four k-points in place of one, which by itself changed their energies by up to 0.01 eV, except that a state with a trapped or a widely spread carrier kept one, and takes that change from a state without it. DD-RSH-CAM wasn't run in that cell, and its energies at those charges are given the same changes. Any other charge takes the change of the nearest one that was repeated.", "As the Fermi level rises through the gap, the defect's charge goes from +1 to 0. (+1/0) lies 0.91 eV above the valence-band top and 0.03 eV below the conduction-band bottom. No negative state was found to be stable in the gap (though the crossing (0/−1) lies only 0.01 eV inside the conduction band).", "Counting from the valence-band top, the study from r²SCAN+rVV10's energies, in HSE06's gap of 1.1 eV, has (+1/0) shallow, under 0.01 eV from the conduction-band bottom by a hydrogen-like model.", "At a charge of 0, with one unpaired electron and 54% of the atoms' spin on one Si, four Se and two As, it has 6 Se at 2.44 to 2.57 Å, where As had 6 Se at 2.52 to 2.84 Å. At a charge of +1, it has 6 Se at 2.40 to 2.51 Å, where As had 6 Se at 2.52 to 2.84 Å.", "The defect's own relaxation in DD-RSH-CAM gained 0.02 eV at +1, 0.02 eV at 0 and 0.02 eV at −1."]}, "run_times": ["HSE06 single point, with a search for lower states, in our DFT code (50 atoms): 231 s on 8 vCPUs (AMD EPYC).", "HSE06 relaxation, with a search for lower states, in our DFT code, 4 runs (50 atoms): 121 to 403 s each on 8 vCPUs (AMD EPYC).", "HSE06 band edges of the host in our DFT code (10 atoms): 22 s on 16 vCPUs (AMD EPYC).", "HSE06 relaxation of the host's own cell in our DFT code (10 atoms): 69 s on 8 vCPUs (AMD EPYC).", "HSE06 band edges of the host in our DFT code (10 atoms): 39 s on 8 vCPUs (AMD EPYC).", "DD-RSH-CAM single point, with a search for lower states, in our DFT code (50 atoms): 186 s on 8 vCPUs (AMD EPYC).", "DD-RSH-CAM relaxation, with a search for lower states, in our DFT code, 4 runs (50 atoms): 165 to 1,319 s each on 8 vCPUs (AMD EPYC, Intel Xeon).", "DD-RSH-CAM band edges of the host in our DFT code (10 atoms): 30 s on 16 vCPUs (AMD EPYC).", "DD-RSH-CAM relaxation of the host's own cell in our DFT code (10 atoms): 66 s on 8 vCPUs (AMD EPYC).", "DD-RSH-CAM band edges of the host in our DFT code (10 atoms): 181 s on 8 vCPUs (Intel Xeon).", "HSE06 single point of a reference in our DFT code, 2 runs (2 atoms): 7 to 28 s each on 8 vCPUs (AMD EPYC).", "r²SCAN+rVV10 single point, with a search for lower states, in our DFT code, 2 runs (50 atoms): 43 to 67 s each on 8 vCPUs (AMD EPYC, Intel Xeon).", "r²SCAN+rVV10 single point of a reference in our DFT code, 2 runs (2 atoms): 3 to 7 s each on 8 vCPUs (AMD EPYC, Intel Xeon)."]}